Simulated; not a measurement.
{"property": "core-level binding energies and their shifts (XPS)", "surface": "bare Cu(111)", "species": "ethylenediamine (ethylenediamine), adsorbed whole. 2 of its N are each bonded to 1 Cu of the surface.", "structure_from": "r²SCAN+rVV10 in our DFT code relaxed it, after a search with a learned potential. It's the lowest structure found in which the adsorbate stays whole, and its reactions, which may lead lower, weren't searched for. In that functional it lies at -1.44 eV from the clean slab and the free adsorbate.", "series": ["Core levels after adsorption of ethylenediamine on the metals, nitrides and oxides that meet in selective deposition, changing the surface"], "slab": "The slab was cut from the bulk crystal, with 4 atomic layers. The lowest 2 are held at the bulk's places. Here its cell has 64 Cu, 2 N, 2 C and 8 H in all, on 0.88 nm², which makes 1.14 of the added species per nm².", "definition": "A binding energy is the energy that takes one electron out of that atom's core shell, with the other electrons relaxed and the nuclei held, as in the main line of an X-ray photoelectron spectrum (XPS). It counts from the Fermi level. For a shift from a gas, the clean face's work function is added. A shift is this line less the other, so that a positive one is a higher binding energy. Its initial-state part is the change in the depth of the shell's Kohn–Sham level without a hole, and its final-state part is the rest, which is negative where the hole is better screened. Satellites, multiplets and vibrations are left out.", "method": "Plane-wave PAW DFT in VASP 6.6.1, in r²SCAN, RPBE and PBEsol, all on that one structure, with a cutoff of 450 eV, real-space projectors, Gaussian smearing of 0.15 eV, a shifted 4×4 mesh, and the Coulomb kernel cut off across the vacuum. The PAW files are Cu, N_GW, C and H. Each energy is the difference of two self-consistent total energies, with and without the hole (ΔSCF). The hole is spherical and has no spin, and the rest of the core is frozen. The runs have no spin. The electron goes to the Fermi level. Our own classical correction, for a charge and its mirror image with the calculated dipole, takes out the repulsion of the hole's periodic images. Charges are Bader's, from critic2, and count the hole's own. They're only a rough guide to a shift, since a hole makes its atom's basin swell, and the border between two atoms of one element moves easily. So a species' gain of Bader electrons overstates what the hole draws from the slab, most of all where its atom is bonded to the surface. A bond here is a distance within about 0.4 Å of the sum of two covalent radii.", "scale": "The calculation gives only differences, so each functional is made to match one measured line of each element, which no shift depends on: N 1s at 405.52 eV in NH3 gas (as given by Jana and Herbert, 2023); C 1s at 290.84 eV in CH4 gas (as given by Wang and Chong, 2025); Cu 2p3/2 at 932.7 eV from the Fermi level in copper (as given by the X-Ray Data Booklet).", "known_errors": "Our lab check was on faces of metals, clean and with atoms or small molecules. r²SCAN missed 19 measured shifts of the substrate's own top atoms by 0.07 eV on average, or 20% of their mean size (RPBE by 0.06 eV and PBEsol by 0.06 eV), and by 0.1 at most, and had the right sign in 15 of the 15 of 0.2 eV or more. It missed 34 binding energies by 0.20 eV on average, or 0.05% (RPBE by 0.26 eV and PBEsol by 0.27 eV), and by 0.7 at most. In a change of those from one species or surface to another it missed by 0.29 eV, or 23% of the changes' mean size. That met our own marks. It had no case like this one, with such a species on this sort of substrate, so these values' errors may be larger. On the molecules by which we chose the PAW files, r²SCAN's shifts differed on average from those of all-electron PySCF, whose whole core relaxes, by 0.04 eV for N (1%; 8 molecules; 0.02 eV in the final-state part alone), 0.05 eV for C (1%; 10 molecules; 0.03 eV in the final-state part alone) and 0.09 eV for Cu (16%; 3 molecules; 0.10 eV in the final-state part alone). In tests on Al, Cu or Ru, a line moved by 0.02 eV on average and 0.07 at most with the holes twice as far apart, at the same coverage (6 holes, in PBEsol); by 0.01 eV on average and 0.02 at most with a finer k-mesh (6 holes, in PBEsol); by 0.04 eV on average and 0.14 at most with a cutoff of 600 eV and exact projectors (6 holes, in r²SCAN). At the top of a tall species the holes' distance moved one by 0.11 eV. No thicker slab of a metal was tested. No shift of a surface species from a free molecule was checked against measurements, and such a one also has the error of the face's vacuum level. The lines are for this coverage, and include the field of the species in the other cells. In three PBEsol tests outside metals, a quarter of the coverage moved a line by 0.14 to 0.37 eV, or 14 to 27% of the species' change to the vacuum level. A line also depends on its structure: bonds 0.02 Å shorter moved one molecule's Hf 4f by 0.22 eV.", "substrate": {"about": "Its own lines are of a hole in a supercell of 64 atoms of the bulk crystal, at the slab's calculated lattice. The scales' crystals have lattices of their own, so even a pure metal's line can differ a little from the one that sets its scale.", "binding_energy_eV": {"Cu 2p3/2": {"r²SCAN": 932.8, "RPBE": 932.81, "PBEsol": 932.81}}, "clean_face's_work_function_eV": {"r²SCAN": 4.85, "RPBE": 4.61, "PBEsol": 4.92}, "work_function_with_the_species_in_r²SCAN_eV": 3.03}, "lines": [{"line": "N 1s", "atom": "N1", "which_is": "N in ethylenediamine, bonded to 2 H and C, and to Cu of the surface", "atoms_like_it_with_itself": 2, "bond_lengths_ang": {"H": [1.02, 1.02], "C": [1.47], "surface Cu": [2.11]}, "height_over_the_clean_face's_outermost_heavy_atom_ang": 2.2, "binding_energy_eV": {"r²SCAN": 399.94, "RPBE": 399.94, "PBEsol": 399.91}, "shifts": [{"from": "free ethylenediamine's N bonded to 2 H and C (the mean of 2 such atoms, at 404.74 eV in r²SCAN, which lie from 404.51 to 404.97)", "eV": {"r²SCAN": 0.05, "RPBE": -0.15, "PBEsol": 0.05}, "initial-state_part_in_r²SCAN_eV": 3.06, "final-state_part_in_r²SCAN_eV": -3.01}], "in_r²SCAN": {"bader_charge_without_and_with_the_hole_e": [-1.19, -1.29], "species'_gain_of_bader_electrons_with_the_hole": 0.5, "correction_for_the_hole's_images_already_included_eV": -0.03}}, {"line": "C 1s", "atom": "C2", "which_is": "C in ethylenediamine, bonded to 2 H, N and C", "atoms_like_it_with_itself": 2, "bond_lengths_ang": {"H": [1.1, 1.1], "N": [1.47], "C": [1.52]}, "height_over_the_clean_face's_outermost_heavy_atom_ang": 3.2, "doubt": "With a hole in every cell the work function is under 2 eV, so the species probably draws too many electrons. In one such test, putting the holes twice as far apart cut those by 30%, and the line by 0.11 eV.", "binding_energy_eV": {"r²SCAN": 286.78, "RPBE": 286.75, "PBEsol": 286.7}, "shifts": [{"from": "free ethylenediamine's C bonded to 2 H, N and C", "eV": {"r²SCAN": 0.29, "RPBE": 0.06, "PBEsol": 0.22}, "initial-state_part_in_r²SCAN_eV": 2.42, "final-state_part_in_r²SCAN_eV": -2.13}], "in_r²SCAN": {"bader_charge_without_and_with_the_hole_e": [0.36, -0.77], "species'_gain_of_bader_electrons_with_the_hole": 0.47, "correction_for_the_hole's_images_already_included_eV": -0.08}}, {"line": "Cu 2p3/2", "atom": "Cu3", "which_is": "surface Cu bonded to 9 Cu, and to N of the species", "atoms_like_it_with_itself": 2, "bond_lengths_ang": {"Cu": "2.54 to 2.58", "species N": [2.11]}, "height_over_the_clean_face's_outermost_heavy_atom_ang": 0.1, "binding_energy_eV": {"r²SCAN": 932.53, "RPBE": 932.54, "PBEsol": 932.54}, "shifts": [{"from": "the substrate's own line", "eV": {"r²SCAN": -0.28, "RPBE": -0.27, "PBEsol": -0.27}, "initial-state_part_in_r²SCAN_eV": -0.22, "final-state_part_in_r²SCAN_eV": -0.06}], "in_r²SCAN": {"bader_charge_without_and_with_the_hole_e": [0.15, 0.65], "correction_for_the_hole's_images_already_included_eV": 0.0}}], "agreement_of_the_functionals": {"shifts_whose_sign_they_agree_on": 1, "shifts_whose_sign_they_disagree_on": 0, "other_shifts_within_0.1_eV_of_zero_in_one_or_more": 2, "their_mean_span": "0.15 eV, or 71% of the shifts' mean size"}, "clean_face's_top_atoms'_binding_energies_in_r²SCAN_eV": ["Cu bonded to 9 Cu, 0.0 Å deep: 932.48", "Cu bonded to 12 Cu, 2.0 Å deep: 932.77"], "structure": {"about": "In Å, with z along the outward normal. The atoms with lines are numbered, and the rest of the species and the slab's nearest atoms follow.", "cell_ang": [[10.07, 0.0, 0.0], [-5.035, 8.721, 0.0], [0.0, 0.0, 21.0]], "atoms": ["N1 0.00 0.00 0.00", "C2 0.10 -1.08 0.99", "Cu3 1.46 -2.49 -2.08", "N 1.61 -2.78 0.00", "C 1.48 -1.72 1.01", "H 2.54 -3.19 0.05", "H 0.96 -3.54 0.21", "H 1.68 -2.11 2.01", "H 2.24 -0.97 0.79", "H -0.13 -0.70 2.00", "H -0.66 -1.83 0.74", "H -0.93 0.42 0.04", "H 0.66 0.75 0.23", "Cu 0.18 -0.28 -2.08", "Cu 2.72 -4.68 -2.27", "Cu 3.99 -2.48 -2.26", "Cu 0.21 -1.74 -4.18", "Cu 0.17 -4.68 -2.26", "Cu 2.73 -0.28 -2.25", "Cu -1.11 -2.50 -2.25", "Cu 1.45 -3.91 -4.24", "Cu 2.69 -1.76 -4.23", "Cu 3.95 -6.80 -2.27", "Cu -2.37 -0.30 -2.26", "Cu 1.45 1.92 -2.26"]}, "run_times": ["the ground state of a slab in VASP, in PBEsol and then RPBE and then r²SCAN (76 atoms): 1,776 s on 16 vCPUs (Intel Xeon).", "a core hole of a slab in VASP, in PBEsol and then RPBE and then r²SCAN, 3 runs (76 atoms): 1,877 to 2,049 s each on 16 vCPUs (AMD EPYC, Intel Xeon)."]}